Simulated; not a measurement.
{"formula": "LaNiPN", "space_group": "P4/nmm", "property": "relaxed structure and formation energy", "method": {"name": "r²SCAN", "program": "dft", "known_error": "On compounds other than oxides and halides in our tests, it missed measured formation enthalpies by 0.06 eV per atom and volumes by 1.6% on average. Its competing phases and elements may have used any of our builds. Put on one zero, their energies agreed within 0.13 meV per atom in nine of ten, but about one magnetic run in fifty ended in another state."}, "notes": ["A learned potential took the relaxation's first steps, and DFT finished it. No distortion of lower symmetry was looked for, except any that an order of spins or orbitals brings, so the crystal may be unstable against one.", "The hull is built from a list of measured and predicted phases of these elements, in the same method. Most of those were relaxed by a learned potential and then loosely by DFT, which in a few left the potential's cell as it was.", "In our tests the cohesive energies of 22 transition metals missed by 0.4 eV per atom on average, and a compound carries its elements' errors in proportion.", "The states at the Fermi level are averaged over about 0.1 eV.", "Our list of phases has no other structure of this formula, so none was compared."], "values": {"formation_energy_eV_per_atom": -1.299, "energy_above_hull_meV_per_atom": 0, "cohesive_energy_eV_per_atom": 5.49, "band_gap_eV": 0.0, "states_at_fermi_level_per_eV_per_atom": 0.34, "unenhanced_sommerfeld_coefficient_mJ_per_K2_per_mol_of_atoms": 0.81, "density_g_per_cm3": 6.86, "volume_Å3_per_atom": 14.68, "magnetic_order": "none", "dimensions_of_bonding": 3, "is_polar": false, "nearest_neighbours_Å": {"P–N": 1.72, "Ni–P": 2.24, "La–N": 2.5}, "neighbours": {"La": "5 N (1 at 2.50 and 4 at 2.71 Å), 4 P at 3.08 Å, 4 Ni at 3.27 Å and 8 La (4 at 3.82 and 4 at 3.85 Å) [1 more P at 3.83 Å]", "Ni": "4 P at 2.24 Å, 4 Ni at 2.70 Å and 4 La at 3.27 Å [NiP₄ tetrahedron, angles 106 to 117°]", "P": "1 N at 1.72 Å, 4 Ni at 2.24 Å and 4 La at 3.08 Å", "N": "1 P at 1.72 Å and 5 La (1 at 2.50 and 4 at 2.71 Å)"}, "lowest_mixture_of_other_formulas": [{"formula": "La3Ni2P2N3", "space_group": "I4/mmm", "share_of_atoms": 0.609, "formation_energy_eV_per_atom": -1.358, "structure_is_by_analogy": true}, {"formula": "LaNi5P3", "space_group": "Cmcm", "share_of_atoms": 0.231, "formation_energy_eV_per_atom": -0.864, "structure_is_from": "the Materials Project"}, {"formula": "La2P3N7", "space_group": "C2/c", "share_of_atoms": 0.115, "formation_energy_eV_per_atom": -1.26, "structure_is_by_analogy": true}, {"formula": "LaP", "space_group": "Fm-3m", "share_of_atoms": 0.045, "formation_energy_eV_per_atom": -1.823, "structure_is_from": "the Materials Project"}], "energy_above_that_mixture_meV_per_atom": -45}, "structure": {"origin_choice": 2, "cell": {"a": 3.818, "c": 8.053}, "sites": [["La", "2c", 0.25, 0.25, 0.3298], ["Ni", "2a", 0.75, 0.25, 0], ["P", "2c", 0.25, 0.25, 0.8542], ["N", "2c", 0.25, 0.25, 0.6406]], "relaxed_in": "r²SCAN", "before_relaxation": {"source": "a calculated one from the Alexandria database", "space_group": "P4/nmm", "origin_choice": 2, "cell": {"a": 3.83, "c": 8.07}, "sites": [["La", "2c", 0.25, 0.25, 0.3305], ["Ni", "2a", 0.75, 0.25, 0], ["P", "2c", 0.25, 0.25, 0.8522], ["N", "2c", 0.25, 0.25, 0.6387]]}}, "notes_on_the_results": {"notes": ["Through its 5 N, La shares edges with 8 La, and corners with 4 La (La–N–La 170°). That count leaves out Ni and P.", "The formation energy is relative to double hcp La, ferromagnetic fcc Ni, black P (measured enthalpies usually start from red P or else from white P, which lies higher) and N₂ molecules.", "The relaxed crystal is itself among the listed phases, one from Alexandria.", "No lower state came from starting with parallel or opposed spins."]}, "run_times": {"relaxation_and_ground_state": ["The learned potential PET-OMat, first guess at the structure, which DFT may not use (8 atoms): 10 s on 4 vCPUs (AMD EPYC).", "r²SCAN single point, 10 runs: from 9 s (8 atoms, 294 k-points, light settings) to 21 s (16 atoms, 196 k-points, spin-polarised, light settings) on 4 vCPUs (AMD EPYC), summing to 2.2 min.", "r²SCAN single point, 2 runs (16 atoms, spin-polarised, light settings): 11 s (147 k-points) and 16 s (150 k-points) on 16 vCPUs (AMD EPYC).", "r²SCAN relaxation (8 atoms, 384 k-points, 6 steps): 21 s on 4 vCPUs (AMD EPYC).", "r²SCAN single point with band energies (8 atoms, 384 k-points, bands at 175 k-points): 17 s on 4 vCPUs (AMD EPYC).", "Together these used 19 vCPU-minutes."]}}